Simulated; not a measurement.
{"formula": "La4Pt6O19", "space_group": "I23", "property": "plasma frequency and Fermi velocity", "method": {"name": "r²SCAN", "program": "The DFT code and BoltzTraP2 26.3.1", "known_error": "In our tests on 28 metals, its plasma frequencies missed the measured ones by 13% in the median and were mostly too high, most of all in the magnets Fe and FeSn, at 1.7 and 2.6 times the measured."}, "notes": ["BoltzTraP2 interpolated the bands from 98 irreducible k-points. The sums over the Fermi surface are at 300 K, without spin–orbit coupling. The plasma frequency is Drude's, unscreened. All electrons are taken to have one mean free path λ, which isn't calculated. Correlations that make electrons heavier are left out.", "These are the figures of the magnetic order that is given, and can change much with that order.", "The remaining notes are on the crystal's structure and ground state.", "Without a U, r²SCAN can turn an insulating oxide or halide with moments into a metal.", "r²SCAN can give a metal moments that are too large, or that the real one lacks, and can choose the wrong order."], "structure": {"cell": {"a": 9.064}, "sites": [["La", "8c", 0.1595, 0.1595, 0.1595], ["Pt", "12e", 0.1592, 0.5, 0], ["O", "2a", 0, 0, 0], ["O", "12d", 0.342, 0, 0], ["O", "24f", 0.0327, 0.2858, 0.6743]], "relaxed_in": "r²SCAN", "starting_structure": "a calculated one from the Alexandria database"}, "values": {"plasma_frequency_eV": 0.67, "rms_fermi_velocity_1e5_m_per_s": 0.83, "resistivity_times_mean_free_path_1e-16_ohm_m2": 96.3, "spin_polarisation_of_current_percent": -100}, "ground_state": {"method": "r²SCAN", "program": "dft", "energy_above_hull_meV_per_atom": 0, "magnetic_order": "ferromagnetic", "kind_of_order_is_decided_in_this_method": false}, "notes_on_the_results": {"notes": ["The mean plasma frequency is 0.01 eV for the majority spin and 0.67 eV for the minority spin, which add in squares. In these sums the two spins have 0.00 and 0.32 states per eV and atom. With one relaxation time, the current's spin polarisation is 100%, in favour of the minority spin.", "The remaining notes are on the crystal's structure and ground state.", "The ground state's Fermi level lies about 0.2 eV below a gap of about 2.0 eV, with 2 holes between them for every 29 atoms."]}, "run_times": {"this_property": ["r²SCAN single point with band energies, 5 runs (29 atoms, 256 k-points, spin-polarised): from 37 s (bands at 37 k-points) to 4.4 min (bands at 320 k-points) on 16 vCPUs (AMD EPYC), summing to 10 min.", "BoltzTraP2, band interpolation and Boltzmann transport, 3 runs (29 atoms, 10 bands): from 3 s (18 irreducible k-points) to 4 s (98 irreducible k-points) on 4 vCPUs (Intel Xeon), summing to 11 s.", "Together these used 2.8 vCPU-hours."]}}